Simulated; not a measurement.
{"series": "Exchange of Br in MBr4 with HF, in the gas", "what_changes": "the central atom, M", "about": "These values are gathered from the members' own records, and the series may have further members that aren't given here. A pair of members is compared in the methods that have both. The methods disagree on it if two put it in opposite orders, each by more than any stated margin, and it's otherwise too close to tell if one is within that margin. Signs are counted likewise. A percentage is null where the mean size is within the margin. Agreement between methods doesn't show that they're right.", "quantities": [{"quantity": "the reaction's enthalpy at 298 K, in kJ/mol", "methods_and_checks": ["Single points, in Gaussian bases, on PBE0-D3(BJ) structures, with shared vibrational and spin–orbit terms. CCSD(T) is in a triple-zeta basis, with MP2's correction to quadruple zeta. A member may never have been made. The check that follows covers only the members that are marked as within it. On 30 measured exchange enthalpies (nearly all the mean, per ligand, of replacing all of a centre's halides, methyls or hydrides with HF or water), ωB97M-V is off by a mean of 5 kJ/mol (11%), and passes the marks that were set beforehand."], "members": [{"member": "TiBr4", "ωB97M-V": -28.4, "PBE0-D3(BJ)": -16.0, "r²SCAN-D4": -25.3, "ωB97M(2)": -9.9, "CCSD(T)": -10.0}, {"member": "ZrBr4", "ωB97M-V": -26.5, "PBE0-D3(BJ)": -15.1, "r²SCAN-D4": -23.8, "ωB97M(2)": -18.0, "CCSD(T)": -13.1}, {"member": "HfBr4", "note": "It's within the check.", "ωB97M-V": -26.4, "PBE0-D3(BJ)": -16.8, "r²SCAN-D4": -27.5, "ωB97M(2)": -17.4, "CCSD(T)": -23.1}, {"member": "SiBr4", "note": "It's within the check.", "ωB97M-V": -54.4, "PBE0-D3(BJ)": -42.1, "r²SCAN-D4": -56.5, "ωB97M(2)": -51.4, "CCSD(T)": -53.9}, {"member": "GeBr4", "note": "It's within the check.", "ωB97M-V": 12.9, "PBE0-D3(BJ)": 23.0, "r²SCAN-D4": 9.6, "ωB97M(2)": 14.9, "CCSD(T)": 18.6}, {"member": "SnBr4", "ωB97M-V": 42.6, "PBE0-D3(BJ)": 52.1, "r²SCAN-D4": 38.4, "ωB97M(2)": 45.2, "CCSD(T)": 49.1}], "agreement": {"margin": 4.0, "all methods": {"on_each_member's_sign": {"agree": 6, "disagree": 0}, "on_each_pair's_order": {"agree": 12, "disagree": 0, "too_close_to_tell": 3}}, "PBE0-D3(BJ) against ωB97M-V": {"on_each_member's_sign": {"agree": 6, "disagree": 0}, "on_each_pair's_order": {"agree": 12, "disagree": 0, "too_close_to_tell": 3}, "mean_difference": 10.9, "mean_absolute_difference_as_percent_of_the_mean_size": 34.2, "mean_absolute_difference_in_changes_between_members_as_percent_of_their_mean_size": 3.9}, "r²SCAN-D4 against ωB97M-V": {"on_each_member's_sign": {"agree": 6, "disagree": 0}, "on_each_pair's_order": {"agree": 12, "disagree": 0, "too_close_to_tell": 3}, "mean_difference": -0.817, "mean_absolute_difference_as_percent_of_the_mean_size": 8.6, "mean_absolute_difference_in_changes_between_members_as_percent_of_their_mean_size": 9.1}, "ωB97M(2) against ωB97M-V": {"on_each_member's_sign": {"agree": 6, "disagree": 0}, "on_each_pair's_order": {"agree": 12, "disagree": 0, "too_close_to_tell": 3}, "mean_difference": 7.27, "mean_absolute_difference_as_percent_of_the_mean_size": 22.8, "mean_absolute_difference_in_changes_between_members_as_percent_of_their_mean_size": 17.6}, "CCSD(T) against ωB97M-V": {"on_each_member's_sign": {"agree": 6, "disagree": 0}, "on_each_pair's_order": {"agree": 12, "disagree": 0, "too_close_to_tell": 3}, "mean_difference": 7.97, "mean_absolute_difference_as_percent_of_the_mean_size": 25.0, "mean_absolute_difference_in_changes_between_members_as_percent_of_their_mean_size": 19.8}}}, {"quantity": "the saddle point's enthalpy over the separate reactants at 298 K, in kJ/mol", "methods_and_checks": ["Single points, in Gaussian bases, on PBE0-D3(BJ) structures, with shared vibrational and spin–orbit terms. CCSD(T) is in a triple-zeta basis, with MP2's correction to quadruple zeta. A member may never have been made. The check that follows covers only the members that are marked as within it. A check on 9 measured activation energies (of β-hydride elimination from alkyls of B, Al and Ga, and of the decay of SiH4, Si2H6 and GeH4) missed its marks, as only 5 gave a saddle in PBE0. With ωB97M-V added for such saddles, 9 of the same cases give one, and ωB97M-V is off by a mean of 10 kJ/mol (6.3%), and most on Si2H6, whose saddle lies under its products. Its changes between like molecules are 83% off, and too few are clear for a verdict. Any complex of the two reactants isn't calculated here. Where a Lewis acid meets a base such as NH3 or H2O, the barrier from their complex can be higher by 100 kJ/mol or more."], "members": [{"member": "TiBr4", "ωB97M-V": 34.8, "PBE0-D3(BJ)": 31.4, "r²SCAN-D4": 19.9, "ωB97M(2)": 44.2, "CCSD(T)": 43.7}, {"member": "ZrBr4", "ωB97M-V": 2.1, "PBE0-D3(BJ)": 2.5, "r²SCAN-D4": -9.0, "ωB97M(2)": 8.8, "CCSD(T)": 11.1}, {"member": "HfBr4", "ωB97M-V": 3.8, "PBE0-D3(BJ)": 3.4, "r²SCAN-D4": -8.1, "ωB97M(2)": 10.7, "CCSD(T)": 9.1}, {"member": "SiBr4", "ωB97M-V": 122.0, "PBE0-D3(BJ)": 120.4, "r²SCAN-D4": 111.8, "ωB97M(2)": 130.7, "CCSD(T)": 134.5}, {"member": "GeBr4", "ωB97M-V": 117.4, "PBE0-D3(BJ)": 113.5, "r²SCAN-D4": 99.7, "ωB97M(2)": 125.1, "CCSD(T)": 131.9}, {"member": "SnBr4", "ωB97M-V": 73.2, "PBE0-D3(BJ)": 70.7, "r²SCAN-D4": 53.7, "ωB97M(2)": 78.9, "CCSD(T)": 83.9}], "agreement": {"margin": 4.0, "all methods": {"on_each_member's_sign": {"agree": 4, "disagree": 2}, "on_each_pair's_order": {"agree": 13, "disagree": 0, "too_close_to_tell": 2}}, "PBE0-D3(BJ) against ωB97M-V": {"on_each_member's_sign": {"agree": 4, "disagree": 0, "too_close_to_tell": 2}, "on_each_pair's_order": {"agree": 14, "disagree": 0, "too_close_to_tell": 1}, "mean_difference": -1.9, "mean_absolute_difference_as_percent_of_the_mean_size": 3.5, "mean_absolute_difference_in_changes_between_members_as_percent_of_their_mean_size": 3.2}, "r²SCAN-D4 against ωB97M-V": {"on_each_member's_sign": {"agree": 4, "disagree": 0, "too_close_to_tell": 2}, "on_each_pair's_order": {"agree": 14, "disagree": 0, "too_close_to_tell": 1}, "mean_difference": -14.2, "mean_absolute_difference_as_percent_of_the_mean_size": 24.1, "mean_absolute_difference_in_changes_between_members_as_percent_of_their_mean_size": 7.1}, "ωB97M(2) against ωB97M-V": {"on_each_member's_sign": {"agree": 4, "disagree": 0, "too_close_to_tell": 2}, "on_each_pair's_order": {"agree": 14, "disagree": 0, "too_close_to_tell": 1}, "mean_difference": 7.52, "mean_absolute_difference_as_percent_of_the_mean_size": 12.8, "mean_absolute_difference_in_changes_between_members_as_percent_of_their_mean_size": 2.6}, "CCSD(T) against ωB97M-V": {"on_each_member's_sign": {"agree": 4, "disagree": 0, "too_close_to_tell": 2}, "on_each_pair's_order": {"agree": 13, "disagree": 0, "too_close_to_tell": 2}, "mean_difference": 10.2, "mean_absolute_difference_as_percent_of_the_mean_size": 17.2, "mean_absolute_difference_in_changes_between_members_as_percent_of_their_mean_size": 6.0}}}]}